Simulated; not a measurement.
{"property": "binding energies and charge levels of a defect pair", "host": "zinc-blende InP", "formula": "InP", "space_group": "F-43m", "defect": "S on a site of P next to a vacancy of P", "symbol": "S_P–v_P", "method": "The defects' values and the gaps are calculated by DFT, and not measured. The main ones are the hybrid HSE06's, with r²SCAN's beside them where those were obtained. The program is the DFT code, a plane-wave PAW code, at 420 eV, with one mean-value k-point in each supercell. In every functional the cell is held at r²SCAN's lattice, and the host's sites and the distances between them are r²SCAN's. At each charge r²SCAN relaxed many starts in the small cell (sites, bonds made or broken, spins and random moves), and the best of those in the main cell. HSE06 then relaxed the best few at the charges that might be stable, with further starts where a carrier might settle on one atom. In the main cell the lowest states' energies add r²SCAN's change from that k-point to a 2×2×2 mesh. Charged cells have Kumagai and Oba's correction (Phys. Rev. B 89, 195205), by our own code, with the static permittivity. Band edges are the perfect crystal's in the same functional, a hybrid's from a coarse mesh plus r²SCAN's change to a fine one, and they aren't shifted to the measured gap. As a check of the size, r²SCAN's lowest structures were relaxed again in the large cell. There is no spin–orbit coupling, dispersion term or vibrational energy. Each run's spin is collinear and fixed. Open shells with no net spin were tried only on dangling bonds in a covalent crystal, or where some moments had turned over by themselves. Holes on separate anions were mostly tried only with parallel spins, so their net spin is undecided.", "known_error": "Against 60 measured levels of pairs, most of them in Si and none a deep one in an oxide, this method's HSE06 missed by 0.09 eV on average and by at most 0.42, so close levels or spins may be in the wrong order, and 14 of the 60 came out metastable or at or beyond a band's edge. Against 18 measured binding energies HSE06 missed by 0.21 eV on average and by at most 0.74, nearly always binding too strongly. Other functionals' values weren't checked against measurements. Levels in wide-gap oxides and nitrides are probably less sure, since they move with the share of exact exchange. The large cell moved about 95% of r²SCAN's levels and bindings by 0.09 eV or less, though it tends to move a layered host's further. Searching 61 defects again, with three times the random moves, found a lower state in HSE06 for 5 of them, by 0.2 to 0.5 eV, and at 7 of 183 stable charges.", "definitions": "The two parts are nearest neighbours of their kinds of site, and an interstitial lies beside its partner or on an atom beside it. A binding energy is the separate parts' energy less the pair's, so it's positive where they attract. At a fixed charge the parts share it in the cheapest way that their counted states allow, which may leave a hole (h⁺) or an electron (e⁻) to the crystal. At a given Fermi level each has its own stable charge, and electrons come and go at that level. A neutral defect is the lowest of its neutral state and its charged ones with their carriers given to the crystal, at the band's edge or self-trapped. Each charge has the lowest sites, shape and spin that were found for it, so a level may join states on unlike sites. Levels are thermodynamic. Stable charges, structures and unlabelled values are HSE06's. A level at or just beyond an edge is of a localised state, and may lie inside the real gap, above all where HSE06's is too narrow. Another functional's values are for the same charges, from its own valence band, and may lie outside its own gap. They're left out where no such state was obtained in it, or its lowest isn't counted. A state isn't counted if a carrier has over 30% of its weight spread on the far half of the atoms, so shallow, hydrogen-like levels are missing, and such a donor or acceptor shows as charged across the gap. Nor is one in which the host breaks down at an extreme charge, by joining its anions with more holes than the parts bring or by further atoms leaving their sites, though most that have a milder charge's shape do count, as do most pairs with v_O at +2. Such states weren't searched in full. A state's energy is its cell's less the perfect cell's, with its electrons exchanged at the valence band's top and no reservoir for its atoms. Its nearest atoms are in Å from its middle. An atom's moment is the spin in its share of the cell, which can be a neighbour's dangling bond's. A small v is a vacancy.", "notes_with_values_in_HSE06_unless_they_name_another_method": ["Some of these results are doubtful; see the notes after them."], "band_gap_eV": {"HSE06": 1.35, "r2SCAN": 1.03}, "binding_energies": {"at_fixed_charge": [{"reaction": "S_P(+1) + v_P(+1) → S_P–v_P(+2)", "binding_eV": {"HSE06": -0.09, "r2SCAN": -0.09, "r2SCAN_in_the_large_cell": -0.09}}, {"reaction": "S_P(+1) + v_P(-1) → S_P–v_P(0)", "binding_eV": {"HSE06": 0.41, "r2SCAN": 0.37, "r2SCAN_in_the_large_cell": 0.37}}], "by_fermi_level_in_HSE06": [{"fermi_level": "the valence band's top", "reaction": "S_P(+1) + v_P(+3) + 2 e⁻ → S_P–v_P(+2)", "binding_eV": {"HSE06": -0.66}}, {"fermi_level": "mid-gap", "reaction": "S_P(+1) + v_P(+1) → S_P–v_P(+2)", "binding_eV": {"HSE06": -0.09}}, {"fermi_level": "the conduction band's bottom", "reaction": "S_P(+1) + v_P(-1) → S_P–v_P(0)", "binding_eV": {"HSE06": 0.41}}], "between_neutral_defects_in_HSE06": {"binding_eV": {"HSE06": 0.81}, "with_their_carriers_in_the_crystal": ["S_P(+1)"]}}, "stable_charges_in_HSE06": [2, 0], "charge_transition_levels": [{"transition": "(+2/0)", "above_valence_band_eV": {"HSE06": 0.83, "r2SCAN": 0.54, "r2SCAN_in_the_large_cell": 0.54}, "below_conduction_band_in_HSE06_eV": 0.52}], "levels_of_metastable_charges_between": [{"transition": "(+2/+1)", "above_valence_band_eV": {"HSE06": 0.99, "r2SCAN": 0.67}, "below_conduction_band_in_HSE06_eV": 0.36}, {"transition": "(+1/0)", "above_valence_band_eV": {"HSE06": 0.68, "r2SCAN": 0.42}, "below_conduction_band_in_HSE06_eV": 0.68}], "levels_at_or_just_beyond_an_edge_in_HSE06": [{"transition": "(+4/+2)", "above_valence_band_eV": {"HSE06": -0.07, "r2SCAN": -0.39, "r2SCAN_in_the_large_cell": -0.39}, "below_conduction_band_in_HSE06_eV": 1.42}], "parts_alone": {"S_P": {"stable_charges_in_HSE06": [1], "charge_transition_levels": []}, "v_P": {"stable_charges_in_HSE06": [3, 1, -1], "charge_transition_levels": [{"transition": "(+3/+1)", "above_valence_band_eV": {"HSE06": 0.29, "r2SCAN": -0.04, "r2SCAN_in_the_large_cell": -0.04}, "below_conduction_band_in_HSE06_eV": 1.06}, {"transition": "(+1/-1)", "above_valence_band_eV": {"HSE06": 1.08, "r2SCAN": 0.77, "r2SCAN_in_the_large_cell": 0.77}, "below_conduction_band_in_HSE06_eV": 0.27}], "levels_of_metastable_charges_between": [{"transition": "(+3/+2)", "above_valence_band_eV": {"HSE06": 0.46, "r2SCAN": 0.11, "r2SCAN_in_the_large_cell": 0.12}, "below_conduction_band_in_HSE06_eV": 0.89}, {"transition": "(+2/+1)", "above_valence_band_eV": {"HSE06": 0.11, "r2SCAN": -0.2, "r2SCAN_in_the_large_cell": -0.2}, "below_conduction_band_in_HSE06_eV": 1.24}, {"transition": "(+1/0)", "above_valence_band_eV": {"HSE06": 1.22, "r2SCAN": 0.86, "r2SCAN_in_the_large_cell": 0.85}, "below_conduction_band_in_HSE06_eV": 0.13}, {"transition": "(0/-1)", "above_valence_band_eV": {"HSE06": 0.95, "r2SCAN": 0.69, "r2SCAN_in_the_large_cell": 0.68}, "below_conduction_band_in_HSE06_eV": 0.4}]}}, "states": [{"method": "HSE06, with r²SCAN's change to the finer mesh in its energy", "charge": 4, "stable_for_fermi_levels_eV": null, "net_spin_μB": 0, "structure": "One S lies on a 4-fold site of P, with 4 In at 2.52 to 2.72 Å. A 4-fold site of P is empty, 4.22 Å from the S.", "energy_eV": {"HSE06": 610.491}, "of_which_Kumagai_Oba_correction_eV": 1.218}, {"method": "HSE06, with r²SCAN's change to the finer mesh in its energy", "charge": 3, "stable_for_fermi_levels_eV": null, "net_spin_μB": 1, "structure": "One S lies on a 4-fold site of P, with 4 In at 2.64 to 2.67 Å. A 4-fold site of P is empty, 4.19 Å from the S. Its largest moments, in μB, are 0.44 on In.", "energy_eV": {"HSE06": 610.578}, "of_which_Kumagai_Oba_correction_eV": 0.638}, {"method": "HSE06, with r²SCAN's change to the finer mesh in its energy", "charge": 2, "stable_for_fermi_levels_eV": [0.0, 0.83], "net_spin_μB": 0, "structure": "One S lies on a 4-fold site of P, with 4 In at 2.62 to 2.75 Å. A 4-fold site of P is empty, 4.15 Å from the S. Of the host's other atoms, these have drawn together: In–In from 4.18 to 3.37 Å.", "energy_eV": {"HSE06": 610.359}, "of_which_Kumagai_Oba_correction_eV": 0.251, "nearest_atoms": ["S -1.47 0.01 -1.46", "In 0.19 -1.14 0.40", "In -0.01 1.26 2.74", "In 0.01 1.49 -3.03", "In -3.04 1.52 0.00", "In -3.00 -1.52 -3.00", "In 3.16 1.67 -0.24", "In 3.22 -1.76 3.22"], "next_state_found": {"method": "HSE06, with r²SCAN's change to the finer mesh in its energy", "higher_by_eV": {"HSE06": 0.02}, "net_spin_μB": 0, "structure": "One S lies on a 4-fold site of P, with 4 In at 2.61 to 2.79 Å. A 4-fold site of P is empty, 4.15 Å from the S."}}, {"method": "HSE06, with r²SCAN's change to the finer mesh in its energy", "charge": 1, "stable_for_fermi_levels_eV": null, "net_spin_μB": 1, "structure": "One S lies on a 4-fold site of P, with 4 In at 2.58 to 3.13 Å. A 4-fold site of P is empty, 4.14 Å from the S. Of the host's other atoms, these have drawn together: In–In from 4.18 to 3.25 Å and In–In from 4.18 to 3.25 Å. Its largest moments, in μB, are 0.28 on In, 0.15 on In and 0.13 on In.", "energy_eV": {"HSE06": 611.352}, "of_which_Kumagai_Oba_correction_eV": 0.044}, {"method": "HSE06, with r²SCAN's change to the finer mesh in its energy", "charge": 0, "stable_for_fermi_levels_eV": [0.83, 1.35], "net_spin_μB": 0, "structure": "One In lies between the sites, with 2 P at 2.59 Å and 1 In at 2.92 Å. One S lies on a 4-fold site of P, with 3 In at 2.57 to 2.58 Å. A 4-fold site of P is empty, 2.01 Å from the In and 4.16 Å from the S. A 4-fold site of In is empty, 1.13 Å from the In and 2.55 Å from the S. The two empty sites are 2.56 Å apart. Those two atoms are 3.63 Å apart. Of the host's other atoms, these have drawn together: In–In from 4.18 to 3.16 Å.", "energy_eV": {"HSE06": 612.028}, "of_which_Kumagai_Oba_correction_eV": 0, "nearest_atoms": ["In 0.95 -0.58 0.58", "S -0.82 1.66 -1.66", "In -2.32 -0.14 2.37", "In -2.32 -2.37 0.14", "P 2.14 -1.30 -1.60", "P 2.14 1.60 1.30", "In -2.32 0.22 -3.17", "In -2.32 3.17 -0.22", "In 0.90 -2.64 2.64", "In 0.65 3.16 -3.16"], "next_state_found": {"method": "HSE06, with r²SCAN's change to the finer mesh in its energy", "higher_by_eV": {"HSE06": 0.03}, "net_spin_μB": 0, "structure": "One S lies on a 4-fold site of P, with 4 In at 2.61 to 2.73 Å. A 4-fold site of P is empty, 4.27 Å from the S. Of the host's other atoms, these have drawn together: In–In from 4.18 to 3.11 Å and In–In from 4.18 to 3.11 Å."}}, {"method": "HSE06, with r²SCAN's change to the finer mesh in its energy", "charge": -1, "stable_for_fermi_levels_eV": null, "net_spin_μB": 1, "structure": "One In lies between the sites, with 2 P at 2.80 Å, 3 In at 2.82 to 3.09 Å and 1 S at 3.59 Å. One S lies on a 4-fold site of P, with 3 In at 2.55 to 2.56 Å. A 4-fold site of P is empty, 1.33 Å from the In and 4.21 Å from the S. A 4-fold site of In is empty, 1.35 Å from the In and 2.63 Å from the S. The two empty sites are 2.56 Å apart. Those two atoms are 3.59 Å apart. Its largest moments, in μB, are 0.20 on In, 0.19 on In and 0.10 on In.", "energy_eV": {"HSE06": 613.602}, "of_which_Kumagai_Oba_correction_eV": 0.128}, {"method": "HSE06, with r²SCAN's change to the finer mesh in its energy", "charge": -2, "stable_for_fermi_levels_eV": null, "net_spin_μB": 0, "structure": "One In lies between the sites, with 3 In at 2.79 to 2.84 Å and 2 P at 3.00 Å. One S lies on a 4-fold site of P, with 3 In at 2.55 to 2.56 Å. A 4-fold site of P is empty, 1.03 Å from the In and 4.22 Å from the S. A 4-fold site of In is empty, 1.56 Å from the In and 2.64 Å from the S. The two empty sites are 2.56 Å apart. Those two atoms are 3.60 Å apart.", "energy_eV": {"HSE06": 615.076}, "of_which_Kumagai_Oba_correction_eV": 0.425}], "search": {"charges_tried": [-4, -3, -2, -1, 0, 1, 2, 3, 4, 5, 6], "r2SCAN_relaxations_in_the_small_cell": 554, "r2SCAN_relaxations_in_the_main_cell": 111, "HSE06_relaxations": 29}, "host_crystal": {"lattice": "relaxed in r²SCAN", "primitive_cell_Å": ["2.9536 -2.9536 0.0000", "-2.9536 0.0000 -2.9536", "2.9536 2.9536 0.0000"], "atoms_Å": ["In 0.0000 0.0000 0.0000", "P 1.4768 -1.4768 -1.4768"], "static_permittivity_in_r2SCAN_xx_yy_zz": [12.7, 12.7, 12.7], "supercells": {"small": {"atoms": 64, "nearest_image_Å": 11.8}, "main": {"atoms": 216, "nearest_image_Å": 17.7, "matrix": [[-3, -6, -3], [-3, 0, 3], [-3, 0, -3]], "k_point": [0.23, -0.23, -0.25]}, "large": {"atoms": 512, "nearest_image_Å": 23.6}}}, "notes_on_the_results": {"notes_with_values_in_HSE06_unless_they_name_another_method": ["S_P–v_P(0) has more of the host's atoms off their sites than at +4, so its further carriers may be held by the rearranged host as much as by the defect."]}, "run_times": ["search of many r²SCAN relaxations, four at a time, in the small cell, 16 runs (63 to 64 atoms): 807 to 2,061 s each on 16 vCPUs (AMD EPYC).", "r²SCAN relaxation, in the main cell, 113 runs: 4 to 28 s each on one H100.", "HSE06 band edges, in the primitive cell (2 atoms): 10 s on 32 vCPUs (AMD EPYC).", "r²SCAN band edges, in the primitive cell, 2 runs (2 atoms): 5 to 24 s each on 32 vCPUs (AMD EPYC).", "HSE06 relaxation, in the main cell, 30 runs: 12 to 57 s each on one H100.", "r²SCAN single point, in the main cell on 2×2×2 k-points, 47 runs: 8 to 16 s each on one H100.", "r²SCAN single point, in the main cell, 16 runs: 4 to 7 s each on one H100.", "r²SCAN relaxation, in the large cell, 4 runs: 12 to 19 s each on one H100."]}